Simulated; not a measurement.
{"formula": "NbMnGa", "space_group": "Imma", "property": "magnetic ground state among collinear orders", "method": {"name": "r²SCAN", "program": "dft", "known_error": "On metals of V to Ni other than oxides and halides in our tests, it told rightly whether a magnet has a net moment or is an antiferromagnet in 82 of 96, made strong magnets' net moments 14% too large on average, and gave moments to 13 of 22 that have no magnetic order. Its competing phases and elements may have used any of our builds. Put on one zero, their energies agreed within 0.13 meV per atom in nine of ten, but about one magnetic run in fifty ended in another state."}, "notes": ["The moments are spins alone, and a site's is that within a sphere whose radius is about 0.4 of its atom's shortest bond.", "Plain r²SCAN's moments in the antiferromagnetic metals that we tested were about right where the measured ones are large, but 1 to 2 μB too high where those are about 2 μB or less. Plain r²SCAN also gives moments, small or large, to many metals that have no magnetic order.", "r²SCAN's large moments on Mn made several metals' volumes over 5% too large in our tests."], "caution": "Some of these results are doubtful; see the notes after them.", "structure": {"cell": {"a": 4.944, "b": 5.153, "c": 7.136}, "sites": [["Nb", "4e", 0, 0.25, 0.631], ["Mn", "4c", 0.25, 0.25, 0.25], ["Ga", "4a", 0, 0, 0]], "relaxed_in": "r²SCAN", "starting_structure": "a calculated one from the Alexandria database"}, "values": {"magnetic_order": "antiferromagnetic", "kind_of_order_is_decided_in_this_method": true, "net_moment_μB_per_formula_unit": 0.0, "site_moments_μB": {"Mn": [3.2, -3.2]}, "list_of_orders": [{"order": "the ground state's order (spins opposed in all of the Mn–Mn pairs at 2.50 Å, none at 4.36 Å and none at 5.08 Å)", "energy_meV_per_magnetic_atom": -192}, {"order": "spins opposed in all of the Mn–Mn pairs at 2.50 Å, half at 4.36 Å and none at 5.08 Å", "energy_meV_per_magnetic_atom": -151}, {"order": "spins opposed in all of the Mn–Mn pairs at 2.50 Å, all at 4.36 Å and none at 5.08 Å", "energy_meV_per_magnetic_atom": -151}, {"order": "spins opposed in half of the Mn–Mn pairs at 2.50 Å, half at 4.36 Å and all at 5.08 Å", "energy_meV_per_magnetic_atom": -135}, {"order": "parallel spins", "energy_meV_per_magnetic_atom": 0}]}, "ground_state": {"method": "r²SCAN", "program": "dft", "energy_above_hull_meV_per_atom": 15}, "notes_on_the_results": {"notes": ["By their coarse meshes of k-points, the list's energies can be several meV off.", "Spins are opposed in all of the Mn–Mn pairs at 2.47 Å. The spins form alternating (100) layers, 2.5 Å apart.", "This is the lowest state found from 11 collinear starts. The list's distances and energies, per Mn, are from rougher runs with fewer k-points, on the structure relaxed from parallel spins. With the two compared states relaxed and with the full k-points, this state lies 215 meV per Mn below parallel spins. The list leaves out further states, from −118 up."]}}